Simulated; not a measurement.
{"formula": "Nb2CrRh9", "space_group": "P4/mmm", "property": "Bader charges", "method": {"name": "r²SCAN, with Bader's analysis of the density", "program": "our DFT code", "known_error": "In our tests on over 100 crystals, our DFT code's and VASP's mean charges of an element differed by 0.01 e in the median, and by about 0.3 e at most, in perchlorates, where our DFT code's match a calculation with all the electrons."}, "notes": ["Sites are numbered by element in the order of the structure's list, and are given only where an element's atoms differ by 0.05 e or more.", "A Bader charge is not an oxidation state: in a salt it's usually smaller, and in an alloy it also counts how the atoms share the space.", "Our own script averages the atoms' charges, and gives any maximum of the density on a bond between two like atoms of a non-metal or metalloid to those atoms.", "Electrons between the atoms, as in an electride, count as an atom's unless the density has a maximum there.", "The remaining notes are on the crystal's structure and ground state.", "r²SCAN puts the magnetic metals Cr, Fe and Co too low in energy beside many of their compounds, so one that has been made can seem unstable, most of all where that element is among its competing phases.", "r²SCAN can give a metal moments that are too large, or that the real one lacks, and can choose the wrong order."], "caution": "The crystal's structure or ground state is in some doubt; see the notes after the results.", "structure": {"cell": {"a": 3.843, "c": 11.512}, "sites": [["Nb", "2g", 0, 0, 0.3301], ["Cr", "1a", 0, 0, 0], ["Rh", "1c", 0.5, 0.5, 0], ["Rh", "2e", 0, 0.5, 0.5], ["Rh", "2h", 0.5, 0.5, 0.3321], ["Rh", "4i", 0, 0.5, 0.163]], "relaxed_in": "r²SCAN", "starting_structure": "a calculated one from the Alexandria database"}, "values": {"mean_charges_e": {"Nb": 1.5, "Cr": 1.02, "Rh": -0.45}, "charges_of_unlike_sites_e": {"Rh1": -0.35, "Rh2": -0.49, "Rh3": -0.49, "Rh4": -0.43}, "mean_basin_volumes_Å3": {"Nb": 11.8, "Cr": 9.8, "Rh": 15.2}}, "ground_state": {"method": "r²SCAN", "program": "our DFT code", "energy_above_hull_meV_per_atom": 24, "magnetic_order": "antiferromagnetic", "kind_of_order_is_decided_in_this_method": false}, "notes_on_the_results": {"notes": ["The remaining notes are on the crystal's structure and ground state.", "The magnetic order is undecided, since the lowest states are too close to rank with confidence."]}, "run_times": {"this_property": ["Our DFT code, r²SCAN single point with Bader charges (24 atoms, 324 k-points, spin-polarised): 49 s on 16 vCPUs (AMD EPYC)."]}}